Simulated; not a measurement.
{"formula": "NbCrGa", "space_group": "Amm2", "property": "orbital make-up of the electronic states", "method": {"name": "r²SCAN, with Löwdin's projections of the states", "program": "our DFT code", "known_error": "In our tests on 61 crystals, our DFT code and VASP agreed within 0.05 eV on a centre and 1 point on a share nine times in ten, but another choice of orbitals often changes a share by 10 to 60% of itself, and typically moves a centre by 0.1 eV, or by 0.3 for an early metal's d and 0.7 for a metal's p."}, "notes": ["Our DFT code projects the states on free atoms' orbitals, made orthogonal by Löwdin's method, and our own script averages over energy, so counts and shares are approximate.", "A shell's centre is the mean energy of the middle 80% of its filled states, over all its element's atoms, and its marks are the means around their 10% and 90% points. Its count includes its share of the bonds, so a formally empty shell has one too.", "Energies are from the Fermi level, and states are counted down to −17 eV. A shell may have gaps between its marks, so its centre is a mean and needn't be a level. Weight in a distant band can pull a mark far out, and the centre too.", "Densities of states are of both spins, and are converged to about 5%, except beside narrow peaks and in dips. Those at the Fermi level are averaged over about 0.1 eV, so beside a steep edge they take in its tail.", "The rest of the states lies in shells that aren't named, such as most elements' outer s, or in no orbital, as between the atoms. Most metals' empty p shells aren't projected on, so their neighbours' counts and shares take in part of that weight.", "The remaining notes are on the crystal's structure and ground state.", "r²SCAN puts the magnetic metals Cr, Fe and Co too low in energy beside many of their compounds, so one that has been made can seem unstable, most of all where that element is among its competing phases.", "r²SCAN can give a metal moments that are too large, or that the real one lacks, and can choose the wrong order."], "caution": "The crystal's structure or ground state is in some doubt; see the notes after the results.", "values": {"filled_shells": {"Nb 4d": {"electrons_per_atom": 4.2, "centre_eV": -1.89, "lower_mark_eV": -4.6, "upper_mark_eV": -0.4}, "Cr 3d": {"electrons_per_atom": 5.0, "centre_eV": -2.05, "lower_mark_eV": -3.6, "upper_mark_eV": -0.6}, "Ga 4s": {"electrons_per_atom": 1.0, "centre_eV": -7.42, "lower_mark_eV": -10.4, "upper_mark_eV": -2.9}, "Ga 4p": {"electrons_per_atom": 2.4, "centre_eV": -3.6, "lower_mark_eV": -7.9, "upper_mark_eV": -1.1}}, "states_at_the_fermi_level_per_eV_per_atom": 0.65, "mean_states_per_eV_per_atom_in_ranges_from_the_fermi_level": {"−1.5 to 0 eV": 0.9, "−0.3 to 0 eV": 0.69, "0 to 0.3 eV": 0.58, "0 to 1.5 eV": 0.67}, "shares_at_the_fermi_level_percent": {"Nb 4d": 44, "Cr 3d": 42, "Ga 4p": 7, "Ga 4s": 1, "the rest": 6}, "states_at_the_fermi_level_per_eV_per_atom_of_its_element": {"Nb 4d": 0.85, "Cr 3d": 0.82, "Ga 4s": 0.024, "Ga 4p": 0.13}}, "structure": {"cell": {"a": 8.038, "b": 5.034, "c": 8.946}, "sites": [["Nb", "4c", 0.184, 0, 0], ["Nb", "4c", 0.3095, 0, 0.3388], ["Cr", "4c", 0.2394, 0, 0.6771], ["Cr", "4d", 0, 0.2409, 0.2494], ["Ga", "2a", 0, 0, 0.4944], ["Ga", "2b", 0.5, 0, 0.8416], ["Ga", "4e", 0.5, 0.2453, 0.0863]], "relaxed_in": "r²SCAN", "starting_structure": "a calculated one from the Alexandria database"}, "ground_state": {"method": "r²SCAN", "program": "our DFT code", "energy_above_hull_meV_per_atom": 127, "magnetic_order": "antiferromagnetic"}, "notes_on_the_results": {"notes": ["Within 1.5 eV of the Fermi level the density of states, per eV and atom and averaged over about 0.1 eV, is highest (1.12) at −1.25 eV. Within 1.5 eV of the Fermi level it is lowest (0.51) at +0.45 eV.", "The remaining notes are on the crystal's structure and ground state.", "In its magnetic order, a distortion strains the crystal by up to 0.5% and shifts atoms by up to 0.03 Å, which is averaged out in the structure that is given."]}, "run_times": {"this_property": ["Our DFT code, r²SCAN single point with density of states (24 atoms, 140 k-points, 832-point k-mesh for the density of states, spin-polarised): 6.3 min on 16 vCPUs (AMD EPYC)."]}}